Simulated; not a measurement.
{"material": "amorphous Hf₃₇Ti₂₉Si₁₇Y₁₇ oxide", "family": "amorphous high-κ oxides", "design": {"base": "Hf", "second": "Si", "second_percent": 17, "third": "Y", "third_percent": 17, "fourth": "Ti", "fourth_percent": 29, "nitrogen": 0}, "nominal_atomic_percent": {"Hf": 12.69, "O": 65.69, "Si": 5.83, "Ti": 9.95, "Y": 5.83}, "method": "One cell of this glass, which learned potentials quenched from the melt and DFT then relaxed. One cell's values scatter about the glass's. Springs kept the hot anions from pairing. So fast a quench leaves more disorder than a real glass has, and the composition may really crystallise or unmix. VASP then calculated the cells in r²SCAN+rVV10 at one k-point, without spin. A cell counts as relaxed if no force is over 0.15 eV/Å. A learned potential proposes how the ions follow a strain or a field, and directions in which it slides are pinned. That can leave one cell's modulus a fifth too high. The moduli are Voigt's averages, an upper bound. Neighbours are counted within 1.32 times the cation's usual distance to its three nearest anions, and their means are over the cations. The mean bond length averages each kind of bond's median. The formation energy is from the elements' crystals and molecules, whose runs had their own cutoff and k-meshes, with no correction. The electrons' responses are plain r²SCAN's. The spectrum is of independent electrons on a finer mesh, with the empty bands raised by HSE06's shift. Tauc's line is fitted where α is 30,000 to 200,000 per cm, and no gap is given where it ends well below the cells' lowest transitions. The index is at 633 nm, from ε∞ in a finite field, with that spectrum's dispersion.", "check_against_measurements": {"summary": "Against measurements on dense films and bulk glasses of oxides and oxynitrides, this method's mean error, and its root-mean-square error in a change, were: density 1% low and 5% (45 cases); Young's modulus 18% low and 21% (29 cases); index 1% high and 3% (34 cases); dielectric constant κ 3% low and 37% (76 cases); Tauc gap 13% low and 23% (31 cases, and 1 with no value). Over amorphous materials of all sorts, they were 1% high and 2% for 50 bond lengths, and 1% high and 13% for 53 coordination numbers. No formation energy or thermal conductivity was compared.", "properties": {"density": {"bar": "met", "least_change_taken_as_resolved": "12%"}, "Young's modulus": {"bar": "missed, with an error in a change of 21% (23% among films), against a bar of 11% and 64% for predicting no change", "least_change_taken_as_resolved": "26%"}, "refractive index": {"bar": "missed, with an error in a change of 4.1% among films, against a bar of 3.5% and 19% for predicting no change", "least_change_taken_as_resolved": "7%"}, "dielectric constant κ": {"bar": "missed, with an error in a change of 37% (45% among films), against a bar of 15% and 90% for predicting no change", "least_change_taken_as_resolved": "57%"}, "Tauc gap": {"bar": "missed, with an error in a change of 23%, against a bar of 9% and 39% for predicting no change", "least_change_taken_as_resolved": "26%"}, "mean bond length": {"bar": "missed, with an error in a change of 2.7% among films, against a bar of 2% and 22% for predicting no change", "least_change_taken_as_resolved": "4%"}, "mean coordination number": {"bar": "missed, with an error in a change of 13% (15% among films), against a bar of 10% and 69% for predicting no change", "least_change_taken_as_resolved": "17%"}}}, "atoms_in_the_cell": {"Hf": 13, "O": 67, "Si": 6, "Ti": 10, "Y": 6}, "density_g_per_cm3": 6.362, "youngs_modulus_gpa": 135.018, "mean_coordination": 6.086, "mean_bond_length_angstrom": 2.071, "formation_energy_ev_per_atom": -3.513, "static_dielectric_constant": 20.452, "refractive_index": 2.104, "tauc_gap_ev": 4.364, "bulk_modulus_gpa": 105.604, "shear_modulus_gpa": 52.458, "electronic_dielectric_constant": 4.266, "hse06_gap_between_levels_at_gamma_ev": 4.32, "failures": [], "structure_from_the_learned_potential": {"cubic_cell_side_angstrom": 10.665, "positions_angstrom": {"Hf": [[5.574, 7.781, 3.316], [8.616, 7.716, 6.01], [9.068, 6.808, 3.014], [5.859, 2.711, 7.565], [6.937, 4.789, 1.617], [3.207, 4.806, 6.955], [0.998, 1.253, 3.828], [6.885, 1.908, 4.118], [4.503, 0.417, 2.268], [6.909, 4.949, 5.545], [8.372, 10.18, 2.879], [9.091, 1.397, 6.457], [10.536, 9.435, 8.728]], "O": [[7.142, 6.775, 2.265], [4.217, 9.195, 7.654], [8.641, 5.887, 4.855], [1.418, 3.995, 7.003], [0.869, 2.546, 9.458], [6.915, 3.464, 0.043], [8.217, 1.782, 2.457], [2.144, 4.691, 2.108], [0.476, 9.99, 10.626], [5.101, 8.518, 5.249], [6.641, 3.905, 3.479], [2.212, 6.083, 8.267], [5.256, 8.51, 1.289], [0.315, 2.575, 2.307], [3.763, 0.081, 0.408], [2.059, 8.449, 1.715], [2.788, 5.372, 5.086], [9.884, 9.079, 6.684], [3.974, 9.424, 3.367], [0.013, 7.699, 4.866], [3.489, 0.064, 5.651], [8.185, 6.429, 9.493], [8.44, 0.538, 4.735], [7.062, 4.37, 7.615], [2.433, 2.381, 4.761], [2.555, 0.476, 8.851], [5.695, 6.081, 4.347], [5.739, 1.646, 1.113], [7.98, 3.062, 5.552], [2.504, 0.956, 2.472], [4.747, 4.306, 1.552], [8.993, 8.477, 1.652], [1.419, 8.723, 7.406], [6.084, 9.95, 9.355], [3.691, 2.554, 7.153], [6.937, 6.724, 6.592], [9.156, 2.28, 10.359], [5.87, 7.376, 8.88], [4.989, 4.231, 8.944], [9.582, 3.062, 7.747], [10.4, 0.572, 7.799], [8.058, 8.414, 4.11], [5.864, 1.468, 5.91], [10.531, 7.522, 9.527], [7.788, 10.507, 0.864], [0.859, 10.408, 5.191], [5.096, 1.629, 9.16], [9.679, 6.242, 7.333], [7.496, 1.086, 7.893], [0.185, 6.914, 2.106], [0.223, 4.929, 3.89], [4.197, 6.703, 7.052], [10.163, 4.777, 9.636], [8.547, 9.485, 9.118], [3.149, 3.196, 0.109], [6.163, 5.944, 0.157], [7.166, 9.206, 6.984], [3.904, 6.786, 2.698], [6.37, 10.593, 3.206], [5.074, 3.989, 5.869], [3.247, 8.488, 9.818], [8.99, 4.935, 1.937], [10.54, 10.276, 2.643], [3.233, 6.06, 0.18], [10.61, 2.231, 5.423], [4.784, 2.028, 3.657], [2.377, 8.37, 5.174]], "Si": [[9.718, 6.226, 8.985], [3.697, 9.3, 4.962], [3.249, 4.633, 0.904], [7.3, 10.176, 8.308], [10.045, 3.162, 9.312], [0.75, 8.903, 5.813]], "Ti": [[7.727, 1.639, 0.728], [6.428, 5.64, 9.06], [3.55, 7.744, 0.91], [4.082, 10.312, 9.289], [5.551, 7.997, 7.125], [0.171, 4.343, 2.251], [2.867, 7.688, 8.132], [0.241, 8.891, 1.445], [4.02, 1.77, 5.441], [5.065, 2.874, 10.473]], "Y": [[7.148, 8.244, 0.025], [10.241, 4.437, 6.013], [1.499, 1.859, 7.376], [4.263, 4.467, 3.755], [1.784, 1.225, 0.297], [1.813, 6.755, 3.638]]}}, "structure_relaxed_by_dft": {"cubic_cell_side_angstrom": 10.608, "positions_angstrom": {"Hf": [[5.598, 7.78, 3.317], [8.553, 7.681, 5.977], [9.035, 6.734, 2.994], [5.895, 2.661, 7.48], [6.871, 4.774, 1.6], [3.242, 4.751, 6.985], [0.969, 1.27, 3.782], [6.834, 1.872, 4.083], [4.477, 0.404, 2.237], [6.878, 4.916, 5.504], [8.344, 10.113, 2.853], [9.058, 1.395, 6.403], [10.502, 9.403, 8.684]], "O": [[7.112, 6.74, 2.213], [4.18, 9.151, 7.611], [8.608, 5.836, 4.844], [1.449, 3.952, 7.017], [0.883, 2.525, 9.387], [6.869, 3.467, 0.007], [8.184, 1.755, 2.44], [2.155, 4.654, 2.134], [0.473, 9.97, 10.569], [5.049, 8.472, 5.238], [6.625, 3.873, 3.466], [2.21, 6.016, 8.283], [5.24, 8.518, 1.306], [0.326, 2.564, 2.216], [3.723, 0.101, 0.394], [2.048, 8.416, 1.706], [2.761, 5.344, 5.104], [9.811, 9.061, 6.641], [3.94, 9.381, 3.353], [10.575, 7.659, 4.816], [3.403, 0.062, 5.651], [8.152, 6.382, 9.515], [8.411, 0.519, 4.694], [7.039, 4.365, 7.594], [2.403, 2.383, 4.736], [2.504, 0.432, 8.782], [5.68, 6.048, 4.306], [5.73, 1.641, 1.092], [7.818, 2.978, 5.603], [2.49, 0.957, 2.468], [4.729, 4.284, 1.556], [8.966, 8.414, 1.669], [1.393, 8.645, 7.354], [6.051, 9.904, 9.312], [3.702, 2.52, 7.117], [6.884, 6.69, 6.555], [9.109, 2.278, 10.29], [5.876, 7.373, 8.84], [4.929, 4.214, 8.849], [9.536, 3.08, 7.683], [10.345, 0.592, 7.772], [7.938, 8.335, 4.079], [5.804, 1.382, 5.862], [10.501, 7.508, 9.553], [7.765, 10.431, 0.85], [0.822, 10.39, 5.173], [5.075, 1.611, 9.081], [9.646, 6.257, 7.335], [7.471, 1.086, 7.851], [0.198, 6.821, 2.048], [0.199, 4.919, 3.838], [4.182, 6.652, 7.051], [10.154, 4.763, 9.619], [8.516, 9.418, 9.065], [3.133, 3.182, 0.1], [6.045, 5.924, 0.149], [7.125, 9.172, 6.932], [3.902, 6.765, 2.684], [6.333, 10.502, 3.183], [5.056, 3.949, 5.832], [3.243, 8.441, 9.773], [8.926, 4.889, 1.918], [10.492, 10.227, 2.615], [3.189, 6.038, 0.189], [10.522, 2.284, 5.343], [4.755, 2.007, 3.621], [2.321, 8.329, 5.126]], "Si": [[9.689, 6.213, 8.99], [3.646, 9.258, 4.942], [3.233, 4.612, 0.908], [7.269, 10.123, 8.273], [10.012, 3.157, 9.246], [0.719, 8.866, 5.769]], "Ti": [[7.692, 1.624, 0.71], [6.39, 5.615, 9.01], [3.555, 7.704, 0.932], [4.052, 10.266, 9.232], [5.528, 7.973, 7.094], [0.162, 4.337, 2.195], [2.847, 7.623, 8.107], [0.245, 8.823, 1.4], [3.985, 1.75, 5.407], [5.032, 2.863, 10.377]], "Y": [[7.121, 8.194, 0.041], [10.28, 4.468, 6.001], [1.524, 1.812, 7.3], [4.22, 4.437, 3.753], [1.741, 1.232, 0.311], [1.817, 6.703, 3.61]]}}, "run_times": ["melt and quench on the learned potential PET-MAD-S 1.6 (with VASP's single points, to correct its pressure), 6 runs (99 to 102 atoms): 5,572 to 12,157 s each on 4 vCPUs (AMD EPYC).", "r²SCAN+rVV10 relaxation in VASP, 6 runs (99 to 102 atoms): 360 to 5,003 s each on 16 vCPUs (AMD EPYC).", "r²SCAN response to a field in VASP, 4 runs (102 atoms): 1,474 to 2,103 s each on 16 vCPUs (AMD EPYC).", "r²SCAN+rVV10 force constants in VASP, 4 runs (102 atoms): 378 to 915 s each on 16 vCPUs (AMD EPYC).", "r²SCAN+rVV10 elastic constants in VASP, 6 runs (99 to 102 atoms): 601 to 1,769 s each on 16 vCPUs (AMD EPYC).", "HSE06 levels in VASP, 4 runs (102 atoms): 335 to 439 s each on 16 vCPUs (AMD EPYC).", "r²SCAN optical spectrum in VASP, 4 runs (102 atoms): 791 to 1,376 s each on 16 vCPUs (AMD EPYC)."]}